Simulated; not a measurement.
{"title": "A matched pair for the selective deposition of Mo: MoCp₂H₂, with no inhibitor, on Cu(111) and on SiO₂", "precursor": "MoCp₂H₂ [bis(cyclopentadienyl)dihydridomolybdenum]", "co-reactant": "H₂ [hydrogen]", "series": ["Selective deposition: MoCp₂H₂ [bis(cyclopentadienyl)dihydridomolybdenum], with no inhibitor, on two surfaces. The first is each member in turn, and the second is amorphous SiO₂ with 4.1 OH per nm²", "Selective deposition: each precursor, with no inhibitor, on two surfaces. The first is bare Cu(111), and the second is amorphous SiO₂ with 4.1 OH per nm²"], "method": "Plane-wave PAW DFT, on periodic slabs. Learned potentials quenched any glass and proposed the poses and paths, and r²SCAN+rVV10 refined the lowest, so it gives the structures, bond lengths and charges. The other functionals' energies are single points on those structures, with hybrids only where the slab has a gap. A lower pose or path may exist, and only a few sorts of first reaction were searched.", "known_errors": "Such calculations failed our test of whether they predict a measured selectivity. A kinetic rule, which we fixed beforehand, turned their energies into a call of growth on one surface, on the other, or with no selectivity. It was right for 22 of 50 published cases (44%), where always saying “no selectivity” is right for 25. Of the 25 selective cases it got 6 and had 3 backwards, and it called 9 of the other 25 selective. Where all the functionals agreed it was right for 19 of 38. On 24 further cases it got 11, as does that same guess. This tests the slabs, the energies and that rule together, and says nothing of any one energy's accuracy. The simpler comparisons of rates that are given here weren't tested themselves, and neither they nor the methods' agreement should be read as a forecast of whether or where a film grows. Each surface is one small, ideal patch, which is taken to stay as it is. A rate is that of the most reactive site that was found, however scarce, so a face with few such sites can seem as reactive as one with many. Steps, grain boundaries, dirt, later reactions, the precursor's decomposition in the gas and the growth of nuclei are left out, so a ratio of first steps' rates isn't a film's selectivity. This method's transition states missed our check against measurements: r²SCAN+rVV10 put 18 of 19, mostly of small molecules on silicon and metals, lower against the gas than experiments do, and was off by 0.38 eV on average (76% of their mean size, or 3.7 decades in a rate at 250 °C), and rev-vdW-DF2 by 0.30 eV (59%). A second check judged r²SCAN+rVV10's mean errors by pass marks that we fixed beforehand. Its measurements are mostly of small molecules, and its desorptions mostly of weakly bound ones, near 200 K. The 55 free-energy barriers to desorption from metals were 22% off, mostly too high, which passes, but is no better than guessing one value for all (rev-vdW-DF2 was 30% off, mostly too low, and misses). Without Au and Ag r²SCAN+rVV10's error is 32%, which would miss. The 31 on bare oxides and graphite were 18% off, which passes (rev-vdW-DF2 was 29% off, and misses). The 20 prefactors of desorption were 1.5 decades off, mostly too high, which only just passes, but is no better than guessing one value for all. The 16 free-energy barriers to a first reaction on metals were 26% off, mostly too low, which misses (rev-vdW-DF2 was 26% off, mostly too low, and misses). The 14 free-energy barriers to a layer's decomposition on metals were 51% off, mostly too high, which misses, and is no better than guessing one value for all (rev-vdW-DF2 was 50% off, and misses). The worst was four times too high, in a perfect layer that left its fragments no free site, and 3 more layers gave no value. The 10 chances that a precursor reacts at a collision were 4.2 decades off, too high in 8, which misses, and is no better than guessing one value for all (rev-vdW-DF2 was 4.0 decades off, too high in 8, and misses). About half of those references are our estimates from the dose that saturates a face, whereas the calculation is for its best site. The 12 chances that H₂ or CH₄ reacts at a collision with a metal were 1.6 decades off, too high in 12, which passes (rev-vdW-DF2 was 1.0 decades off, too high in 10, and passes). The 43 full layers' densities were 27% off, which misses. On metals the outcome was right for 42 of 43 molecules that react on heating, and 18 of 27 that leave whole, which misses. Another 5 of its slowest cases hadn't ended. No rate was checked for a precursor of Mo, Ru or Hf, on a native oxide, or for any precursor on a layer. The SiO₂ slab isn't in its lowest form. The values here count from the slab as it was prepared, unless they say otherwise.", "definitions": "Energies are electronic ones, in eV, with no zero-point term. A binding energy, a top and a reaction energy count from the surface and the molecule apart, and are negative where they lie lower. A reaction's top is its highest saddle, or what stands in for one, and its products may lie higher still. Its barrier is that top above the whole molecule's bound state, as it's given. No barrier was searched between that state and the gas or a path's start, so the desorption barrier is taken as the binding's size. A reaction's values are those of the site where its path was followed, and its product may lie lower at another. A table of the fastest reaction's rates takes each method's own fastest at each temperature. A star marks what is bound to the surface, and ·H a molecule or ligand that has taken up a hydrogen.", "rates": {"about": "Rates are by transition-state theory, from each named method's energies on r²SCAN+rVV10's structures, with a value for each temperature. The spread is the range of the methods' logarithms. rev-vdW-DF2 and optB88-vdW are close kin, so their agreement shows little. Gases are ideal, with their translation, rigid rotation, symmetry number and spin. Calculated vibrations are r²SCAN+rVV10's harmonic ones, of the whole molecule and of the surface's light atoms that it engages. A small imaginary one counts as real, and any under 50 cm⁻¹ is raised to that. Estimated vibrations come from a rule of ours, which turns a gas's rigid motions into soft vibrations and is fitted to calculated ones, so their prefactors are only typical ones. On 919 calculated states, most of them outside that fit, it misses the free energy's thermal part by 12% on average (about 13-fold in a rate at 280 °C), and by far more with bulky ligands, so it's shifted to match a like calculated state where there is one. Where H₂ meets a precursor's fragment, the estimate for a top or an added product is instead the median of the like calculated ones, which misses those by 7% on average. Every site is taken to cover 0.2 nm², to match the calculated one, to ignore its neighbours and to trap each molecule that strikes it while it's empty. Desorption follows from that by detailed balance. “At once” marks a constant over kT/h, about 10¹³ s⁻¹, where this theory fails and no spread is given. A reaction's rate is how fast an unreacted site is converted for good, if that were its only reaction. A product can fall back until its by-product leaves, or until a further step uses it up, which is assumed to take a second. Only the time that a site spends unreacted is counted, so a rate can exceed that step's. An H atom that splits off an arriving molecule on a metal is assumed not to return. The rate includes the wait for a molecule, so it can't exceed the collisions, and methods that all reach that limit may still differ on the barrier. Tunnelling, other conformers and a weakly bound molecule's free gliding are left out, so the spread isn't the whole error. These are single steps on an ideal face, and not rates of growth.", "celsius": [150, 250, 350], "pressures_Pa": {"precursor": 10, "co-reactant": 100}}, "surfaces": {"Cu(111)": {"is": "bare Cu(111)", "work_function_eV": {"r²SCAN+rVV10": 4.93}}, "SiO₂": {"is": "amorphous SiO₂ with 4.1 OH per nm²", "note": "This is one patch of 1.5 nm² of one glass, whose sites differ from each other and from other patches'. It has strained small rings, and hollows about 5 Å deep.", "slab's_band_edges_from_the_vacuum_eV": {"r²SCAN+rVV10": {"highest_filled": -8.15, "lowest_empty": -1.93}, "HSE06-D3(BJ)": {"highest_filled": -9.09, "lowest_empty": -1.75}}}}, "precursor_on_the_clean_surfaces": {"Cu(111)": {"cell": "0.88 nm², 64 atoms before the gas, 4×4 k-points and 510 eV", "whole_molecule": {"held_by": "no bond or hydrogen bond, going by distances", "shortest_distances_Å": {"its H to the face's Cu": 1.77}, "its_most_stretched_bond": "Mo–H, by 6%", "bader_charge_of_the_bound_molecule_e": 0.08, "binding_energy_eV": {"r²SCAN+rVV10": -1.43, "rev-vdW-DF2": -1.09, "optB88-vdW": -1.22, "spread": "0.34 eV (24%)"}, "vibrations": "calculated", "desorption": {"log10_prefactor_per_second_at_250_C": 17.2, "log10_rate_constant_per_second": {"r²SCAN+rVV10": [0.7, 3.8, 6.0], "rev-vdW-DF2": [4.7, 7.1, 8.7], "optB88-vdW": [3.1, 5.8, 7.7], "spread": [4.0, 3.3, 2.7]}}}, "fastest_reaction_by_r²SCAN+rVV10_at_250_C": {"equation": "MoCp₂H₂ → MoH(C₅H₅)₂* + H*", "doubts": ["Some of these results are doubtful; see the notes after them."], "sort": "scission of its Mo–H bond", "lengths_at_its_top_Å": {"Mo–H, parting": 2.65}, "bader_charge_of_the_gas's_atoms_at_its_end_e": -0.18, "barrier_eV": {"r²SCAN+rVV10": 0.56, "rev-vdW-DF2": 0.6, "optB88-vdW": 0.66, "spread": "0.10 eV (18%)"}, "top_eV": {"r²SCAN+rVV10": -0.87, "rev-vdW-DF2": -0.49, "optB88-vdW": -0.56, "spread": "0.38 eV (44%)"}, "reaction_energy_eV": {"r²SCAN+rVV10": -1.11, "rev-vdW-DF2": -0.66, "optB88-vdW": -0.74, "spread": "0.45 eV (41%)"}, "vibrations": "calculated", "log10_prefactor_per_second_at_250_C": 13.3, "notes_on_the_results": {"doubts": ["By r²SCAN+rVV10 at 250 °C its H could return within a second, so its rate holds only if that H is carried off."]}}, "log10_rate_of_the_fastest_reaction_per_site_per_second": {"r²SCAN+rVV10": [4.2, 4.2, 4.1], "rev-vdW-DF2": [4.2, 4.1, 3.9], "optB88-vdW": [4.2, 4.2, 4.1], "spread": [0.0, 0.1, 0.2]}, "other_reactions": [{"equation": "MoCp₂H₂ → C₁₀H₁₁Mo* + H*, by C–H scission", "r²SCAN+rVV10": {"top_eV": -0.73, "reaction_energy_eV": -1.73}}, {"equation": "MoCp₂H₂ → MoH₂(C₅H₅)* + C₅H₅*", "doubts": ["Some of these results are doubtful; see the notes after them."], "r²SCAN+rVV10": {"top_eV": -0.51, "reaction_energy_eV": -1.28}, "notes_on_the_results": {"doubts": ["At 250 °C its product mostly falls back.", "A stretch of its way has no located saddle, and a higher one may lie there.", "One of its bonds parts where no saddle was located, so its saddle is that of another stage.", "Its reaction energy is that of a lower form of the product, to which no way was calculated."]}}]}, "SiO₂": {"cell": "1.45 nm², 101 atoms before the gas, 1×1 k-points and 540 eV", "whole_molecule": {"held_by": "3 dihydrogen bonds between its H and the face's H", "shortest_distances_Å": {"its H to the face's H": 1.71}, "bader_charge_of_the_bound_molecule_e": 0.11, "binding_energy_eV": {"r²SCAN+rVV10": -1.25, "rev-vdW-DF2": -1.16, "optB88-vdW": -1.42, "HSE06-D3(BJ)": -1.36, "ωB97M-V": -1.31, "spread": "0.26 eV (21%)"}, "vibrations": "calculated", "desorption": {"log10_prefactor_per_second_at_250_C": 17.3, "log10_rate_constant_per_second": {"r²SCAN+rVV10": [3.9, 6.5, 8.2], "rev-vdW-DF2": [5.0, 7.4, 9.0], "optB88-vdW": [1.9, 4.9, 6.9], "HSE06-D3(BJ)": [2.5, 5.4, 7.3], "ωB97M-V": [3.2, 5.9, 7.7], "spread": [3.1, 2.5, 2.1]}}}, "fastest_reaction_by_r²SCAN+rVV10_at_250_C": {"equation": "O–H* + MoCp₂H₂ → O–MoH(C₅H₅)₂* + H₂", "doubts": ["Some of these results are doubtful; see the notes after them."], "sort": "exchange of its H with the face's O–H", "lengths_at_its_top_Å": {"O–H, parting": 2.14, "Mo–H, parting": 2.48, "H–H, forming": 0.76, "Mo–O, forming": 2.92}, "barrier_eV": {"r²SCAN+rVV10": 1.46, "rev-vdW-DF2": 1.37, "optB88-vdW": 1.24, "HSE06-D3(BJ)": 1.62, "ωB97M-V": 1.51, "spread": "0.38 eV (26%)"}, "top_eV": {"r²SCAN+rVV10": 0.21, "rev-vdW-DF2": 0.21, "optB88-vdW": -0.17, "HSE06-D3(BJ)": 0.25, "ωB97M-V": 0.2, "spread": "0.42 eV (200%)"}, "reaction_energy_with_the_by_product_in_the_gas_eV": {"r²SCAN+rVV10": -0.87, "rev-vdW-DF2": -0.86, "optB88-vdW": -1.23, "HSE06-D3(BJ)": -0.81, "ωB97M-V": -0.92, "spread": "0.42 eV (48%)"}, "desorption_barrier_of_the_by_product_eV": {"r²SCAN+rVV10": 0.06, "rev-vdW-DF2": 0.06, "optB88-vdW": 0.08, "HSE06-D3(BJ)": 0.08, "ωB97M-V": 0.08, "spread": "0.02 eV"}, "vibrations": "calculated", "log10_prefactor_per_second_at_250_C": 13.0, "notes_on_the_results": {"doubts": ["Bonds changed as its surface was relaxed, so that may differ from its description."]}}, "log10_rate_of_the_fastest_reaction_per_site_per_second": {"r²SCAN+rVV10": [-3.8, -2.7, -2.3], "rev-vdW-DF2": [-3.3, -2.7, -2.3], "optB88-vdW": [-1.0, 0.9, 0.8], "HSE06-D3(BJ)": [-5.5, -3.2, -2.7], "ωB97M-V": [-4.3, -2.7, -2.3], "spread": [4.5, 4.1, 3.5]}, "other_reactions": [{"equation": "O–H* + MoCp₂H₂ → O–MoH₂(C₅H₅)* + CpH", "r²SCAN+rVV10": {"top_eV": 0.04, "reaction_energy_with_the_by_product_in_the_gas_eV": 1.22}}]}}, "co_reactant_on_the_clean_surface": {"Cu(111)": {"cell": "0.88 nm², 64 atoms before the gas, 4×4 k-points and 510 eV", "whole_molecule": {"held_by": "no bond or hydrogen bond, going by distances", "shortest_distances_Å": {"its H to the face's Cu": 2.99}, "bader_charge_of_the_bound_molecule_e": -0.01, "binding_energy_eV": {"r²SCAN+rVV10": -0.04, "rev-vdW-DF2": -0.04, "optB88-vdW": -0.06, "spread": "0.02 eV"}, "vibrations": "calculated", "desorption": {"log10_prefactor_per_second_at_250_C": 11.4, "log10_rate_constant_per_second": {"r²SCAN+rVV10": [11.9, 11.8, 11.7], "rev-vdW-DF2": [12.0, 11.9, 11.8], "optB88-vdW": [11.8, 11.7, 11.6], "spread": [0.2, 0.2, 0.2]}}}, "fastest_reaction_by_r²SCAN+rVV10_at_250_C": {"equation": "H₂ → H* + H*", "doubts": ["Some of these results are doubtful; see the notes after them."], "sort": "scission of its H–H bond", "lengths_at_its_top_Å": {"H–H, parting": 0.91}, "bader_charge_of_the_gas's_atoms_at_its_end_e": -0.6, "barrier_eV": {"r²SCAN+rVV10": 0.37, "rev-vdW-DF2": 0.57, "optB88-vdW": 0.68, "spread": "0.31 eV (84%)"}, "top_eV": {"r²SCAN+rVV10": 0.33, "rev-vdW-DF2": 0.53, "optB88-vdW": 0.62, "spread": "0.29 eV (88%)"}, "reaction_energy_eV": {"r²SCAN+rVV10": -0.73, "rev-vdW-DF2": -0.38, "optB88-vdW": -0.28, "spread": "0.45 eV (62%)"}, "vibrations": "calculated", "log10_prefactor_per_second_at_250_C": 9.6, "notes_on_the_results": {"doubts": ["By r²SCAN+rVV10 at 250 °C its H could return within a second, so its rate holds only if that H is carried off.", "Its reaction energy is that of a lower form of the product, to which no way was calculated."]}}, "log10_rate_of_the_fastest_reaction_per_site_per_second": {"r²SCAN+rVV10": [0.7, 1.4, 1.8], "rev-vdW-DF2": [-1.7, -0.6, 0.2], "optB88-vdW": [-2.8, -1.5, -0.6], "spread": [3.5, 2.9, 2.4]}}}, "co_reactant_on_what_the_precursor_leaves_at_250_C": {"SiO₂": {"the_fragment": "It's the product of O–H* + MoCp₂H₂ → O–MoH(C₅H₅)₂* + H₂. The fragment is taken as given. By r²SCAN+rVV10 at 250 °C and 10 Pa it forms at 10^-2.7 s⁻¹ for each site. That first reaction has doubts of its own. An atom that is called the face's may be the fragment's.", "cell": "1.45 nm², 122 atoms before the gas, 1×1 k-points and 540 eV", "whole_molecule": {"held_by": "no bond or hydrogen bond, going by distances", "shortest_distances_Å": {"its H to the face's H": 2.27}, "bader_charge_of_the_bound_molecule_e": 0.0, "binding_energy_eV": {"r²SCAN+rVV10": -0.14, "rev-vdW-DF2": -0.14, "optB88-vdW": -0.16, "HSE06-D3(BJ)": -0.17, "ωB97M-V": -0.14, "spread": "0.03 eV (21%)"}, "vibrations": "calculated", "desorption": {"log10_prefactor_per_second_at_250_C": 13.1, "log10_rate_constant_per_second": {"r²SCAN+rVV10": [12.6, 12.7, 12.7], "rev-vdW-DF2": [12.5, 12.6, 12.7], "optB88-vdW": [12.3, 12.5, 12.6], "HSE06-D3(BJ)": [12.2, 12.4, 12.5], "ωB97M-V": [12.5, 12.6, 12.7], "spread": [0.4, 0.3, 0.2]}}}, "fastest_reaction_by_r²SCAN+rVV10_at_250_C": {"equation": "MoH(C₅H₅)₂* + H₂ → MoH₂(C₅H₅)₂* + H*, with that H on an atom that held the fragment, and then MoC₁₀H₁₂ leaves to the gas", "doubts": ["Its top is the highest structure on the lowest way through all that DFT's search calculated, and may be no true saddle.", "Some of these results are doubtful; see the notes after them."], "sort": "scission of its H–H bond across the fragment's bond to the face", "lengths_at_its_top_Å": {"H–H, parting": 0.76, "H–O, forming": 2.15, "Mo–H, forming": 2.48}, "barrier_eV": {"r²SCAN+rVV10": 1.22, "rev-vdW-DF2": 1.21, "optB88-vdW": 1.22, "HSE06-D3(BJ)": 1.23, "ωB97M-V": 1.26, "spread": "0.05 eV (4%)"}, "top_eV": {"r²SCAN+rVV10": 1.08, "rev-vdW-DF2": 1.07, "optB88-vdW": 1.06, "HSE06-D3(BJ)": 1.07, "ωB97M-V": 1.12, "spread": "0.06 eV (6%)"}, "reaction_energy_with_the_by_product_in_the_gas_eV": {"r²SCAN+rVV10": 0.87, "rev-vdW-DF2": 0.86, "optB88-vdW": 1.23, "HSE06-D3(BJ)": 0.81, "ωB97M-V": 0.92, "spread": "0.42 eV (48%)"}, "desorption_barrier_of_the_by_product_eV": {"r²SCAN+rVV10": 1.19, "rev-vdW-DF2": 1.1, "optB88-vdW": 1.38, "HSE06-D3(BJ)": 1.29, "ωB97M-V": 1.21, "spread": "0.28 eV (24%)"}, "vibrations": "calculated", "log10_prefactor_per_second_at_250_C": 11.6, "notes_on_the_results": {"doubts": ["An approximate top stands in for its transition state, so its rate is rough.", "Its by-product was taken away and the rest relaxed. A short scan of any bond that held it met nothing harder than the reaction itself, but no saddle was searched for, so the rate is an upper limit."]}}, "log10_rate_of_the_fastest_reaction_per_site_per_second": {"r²SCAN+rVV10": [-9.2, -6.6, -4.8], "rev-vdW-DF2": [-9.0, -6.5, -4.7], "optB88-vdW": [-8.9, -6.4, -4.6], "HSE06-D3(BJ)": [-9.0, -6.4, -4.7], "ωB97M-V": [-9.7, -7.0, -5.1], "spread": [0.8, 0.6, 0.5]}, "other_reactions": [{"equation": "MoH(C₅H₅)₂* + H₂ → MoH₂(C₅H₅)* + CpH", "doubts": ["Some of these results are doubtful; see the notes after them."], "r²SCAN+rVV10": {"top_eV": 1.73, "reaction_energy_with_the_by_product_in_the_gas_eV": 2.04}, "notes_on_the_results": {"doubts": ["Its top is a constrained structure, and no saddle."]}}]}}, "comparison": {"about": "These are calculated steps on ideal slabs, and no forecast of whether or where a film grows, even where the methods agree. A rule that we built on such steps called 22 of 50 published cases of selective deposition rightly (44%), where always saying “no selectivity” gets 25. What follows comes from the same states as the rates above. The precursor's uptake is how often an empty site gains it for at least a second. Where the bound molecule stays that long, every collision is assumed to count, less any that a calculated saddle before that state turns back. Otherwise it's the collisions times the chance of its likeliest reaction that leaves its central atom there. It has a range where a product can fall back or carry that atom off, or where the whole molecule, if it ignored its neighbours, would fill most sites but leaves within a second, as the further step that uses that state up takes a second or no time. Where r²SCAN+rVV10 has a by-product leave within that second, its calculated exit is the further step, and gives no range.", "log10_of_the_precursor's_uptake_on_Cu(111)_over_that_on_SiO₂": {"r²SCAN+rVV10": ["0.0 to 7.5", 6.9, 6.5], "rev-vdW-DF2": ["4.5 to 7.5", 6.8, 6.2], "optB88-vdW": ["0.0 to 2.9", 3.2, 3.3], "spread": [4.6, 3.7, 3.2]}, "at_250_C": "By r²SCAN+rVV10, on Cu(111) the precursor is taken up by reacting (MoCp₂H₂ → MoH(C₅H₅)₂* + H*), at about 10^4 s⁻¹. On Cu(111) that holds only if the H that it loses doesn't return. On SiO₂ the precursor is taken up by reacting (O–H* + MoCp₂H₂ → O–MoH(C₅H₅)₂* + H₂), at about 10^-3 s⁻¹. Its calculated uptake is at least tenfold faster on Cu(111) by all 3 methods. It's over 1 s⁻¹ on both by optB88-vdW."}, "run_times": {"about": "Measured hours of all the calculations that this pair draws on, most of which other records share. A card is a GPU.", "programs": ["dft", "dft", "PET-MAD-S 1.6.0", "dft-python", "simple-dftd3 1.7"], "r²SCAN+rVV10": {"core_hours": 1286.11}, "rev-vdW-DF2": {"core_hours": 67.62}, "optB88-vdW": {"core_hours": 61.92}, "HSE06-D3(BJ)": {"core_hours": 12.56, "card_hours": 0.06}, "ωB97M-V": {"core_hours": 52.5, "card_hours": 0.17}, "searches, and other runs": {"core_hours": 404.15, "card_hours": 0.18}}}